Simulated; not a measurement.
{"formula": "K2U3TaO12", "space_group": "C2/m", "property": "relaxed structure and formation energy", "method": {"name": "r²SCAN+U (U = 1 eV on uranium)", "program": "dft", "known_error": "On oxides and halides of Ce and uranium in our tests, it missed measured formation enthalpies by 0.04 eV per atom on average."}, "notes": ["A learned potential took the relaxation's first steps, and DFT finished it. No distortion of lower symmetry was looked for, except any that an order of spins or orbitals brings, so the crystal may be unstable against one.", "The values with spin–orbit coupling rest on a further run, with no atom moved and the spins started along c. All the others leave it out.", "The hull is built from a list of measured and predicted phases of these elements, in the same method. Most of those were relaxed by a learned potential and then loosely by DFT, which in a few left the potential's cell as it was.", "The energies of the metals with a U, and of O₂, F₂ and Cl₂, each have a shift that is fitted to measured formation enthalpies.", "A label such as U1 counts that element's sites, in the structure's order.", "The formation energy is relative to bcc K, uranium's fitted energy, bcc Ta and O₂'s fitted energy.", "Our list of phases has no other structure of this formula, so none was compared.", "The moments on uranium are the spins alone, without the orbital moment, which opposes the spin and is usually as large or larger. The real moments on uranium, and their order, may be quite different, or they may vanish.", "Uranium has no stable isotope, so this crystal is radioactive.", "Its gap is called direct or indirect in the zone of the magnetic cell, which is twice as large as the crystal's primitive cell and folds its bands.", "The formation energy isn't corrected for spin–orbit coupling.", "In our tests on UO₂, CeO₂ and CeF₃, the gap in r²SCAN+U was about 1 to 3 eV too narrow (against the measured gaps in Chen and Kaltsoyannis, J. Phys. Chem. C 126, 11426, 2022; Lukens et al., Chemical Science, 2023; and Itoh et al., Journal of Luminescence, 2009).", "With spin–orbit coupling a gap in r²SCAN+U is usually too narrow, so it needn't be nearer the real one than the gap without.", "r²SCAN+U can choose the wrong magnetic order, or give one to a crystal that really has none.", "With a U, an order of the f orbitals can distort a crystal far more than it really does."], "caution": "Some of these results are doubtful; see the notes after them.", "values": {"formation_energy_eV_per_atom": -3.085, "energy_above_hull_meV_per_atom": 73, "band_gap_eV": 1.48, "gap_is_direct": true, "least_direct_gap_eV": 1.48, "density_g_per_cm3": 5.77, "volume_Å3_per_atom": 18.62, "magnetic_order": "antiferromagnetic", "kind_of_order_is_decided_in_this_method": false, "net_moment_μB_per_formula_unit": 0.0, "band_gap_with_spin_orbit_eV": 1.13, "dimensions_of_bonding": 3, "is_polar": false, "nearest_neighbours_Å": {"Ta–O": 1.98, "U–O": 2.06, "K–O": 2.82}, "neighbours": {"K": "6 O (1 at 2.82, 2 at 2.95 and 3 at 3.06 Å)", "U1": "6 O (2 at 2.09 and 4 at 2.19 Å) [UO₆ octahedron]", "U2": "6 O (2 at 2.06, 2 at 2.07 and 2 at 2.11 Å) [UO₆ octahedron, angles 86 to 94°]", "Ta": "6 O at 1.98 Å [TaO₆ octahedron]", "O1 and O3": "1 Ta at 1.98 Å, 1 U at 2.07 to 2.09 Å and 1 K at 2.82 to 3.06 Å", "O2 and O4": "2 U at 2.06 to 2.19 Å (136 to 141° apart) and 1 K at 2.95 to 3.06 Å"}, "shortest_distances_of_other_pairs_Å": {"K–Ta": 3.69, "K–U": 3.78, "U–Ta": 3.83, "U–U": 3.94}, "lowest_mixture_of_other_formulas": [{"formula": "K2U2O7", "space_group": "P2_1", "share_of_atoms": 0.611, "formation_energy_eV_per_atom": -3.027, "structure_is_from": "the Materials Project"}, {"formula": "UTaO5", "space_group": "C2/c", "share_of_atoms": 0.389, "formation_energy_eV_per_atom": -3.363, "structure_is_from": "Alexandria"}], "energy_above_that_mixture_meV_per_atom": 73}, "structure": {"cell": {"a": 13.187, "b": 7.962, "c": 7.661, "beta": 123.57}, "sites": [["K", "4i", 0.3141, 0, 0.9706], ["U", "2a", 0, 0, 0], ["U", "4f", 0.25, 0.25, 0.5], ["Ta", "2c", 0, 0, 0.5], ["O", "4i", 0.0619, 0, 0.8017], ["O", "4i", 0.3139, 0, 0.5713], ["O", "8j", 0.1229, 0.1744, 0.5618], ["O", "8j", 0.1335, 0.1957, 0.1866]], "relaxed_in": "r²SCAN+U (U = 1 eV on uranium)", "before_relaxation": {"source": "a calculated one from the Alexandria database", "space_group": "R-3m", "cell": {"a": 7.884, "c": 18.61}, "sites": [["K", "6c", 0, 0, 0.3698], ["U", "9d", 0.5, 0, 0.5], ["Ta", "3a", 0, 0, 0], ["O", "18h", 0.121, 0.879, 0.9398], ["O", "18h", 0.1284, 0.8716, 0.193]]}}, "notes_on_the_results": {"notes": ["The crystal's relaxation began in space group R-3m with 18 atoms in the primitive cell, and didn't keep that symmetry.", "Through its 6 O, each U shares corners with 4 U (U–O–U 136 to 141°) and 2 Ta. Through its 6 O, Ta shares corners with 6 U. That count leaves out K.", "The magnetic order is undecided, since the lowest states are too close to rank with confidence. The spins lie 7.7 Å or more apart and hardly couple, so they would be paramagnetic at all but the lowest temperatures.", "Occupations of the f shells' natural orbitals, out of 1 for each spin, with U = 1 eV on uranium: U1, majority 0.99, 0.27, 0.20 × 2, 0.09, 0.08, 0.06 and minority 0.20, 0.15 × 2, 0.08 × 2, 0.06, 0.00; U2, 0.30, 0.28, 0.25, 0.14, 0.13 × 2, 0.00 in both spins. These 5f orbitals are found without spin–orbit coupling, which would mix them, so the real states are combinations of them.", "The electrons with a U may settle in several states, and this is the lowest that a search found in this cell. The orbitals with a U have less symmetry than the starting structure, and the atoms were free to follow.", "Its band edges weren't searched for again with spin–orbit coupling, so its gap with that may be too wide."]}, "run_times": {"relaxation_and_ground_state": ["The learned potential PET-OMat, first guess at the structure, which DFT may not use (18 atoms): 9 s on 4 vCPUs (AMD EPYC).", "r²SCAN+U single point, 9 runs (18 atoms): from 50 s (3×3×3 k-mesh, spin-polarised) to 99 s (30 k-points, spin-polarised, light settings) on 4 vCPUs (Intel Xeon), summing to 11 min.", "r²SCAN+U single point, 11 runs (spin-polarised): from 16 s (36 atoms, 15 k-points, light settings) to 2.7 min (36 atoms, 64 k-points) on 16 vCPUs, summing to 12 min.", "r²SCAN+U search for the lowest filling of the orbitals, 3 runs (spin-polarised, light settings): from 65 s (36 atoms, 4 k-points) to 10 min (18 atoms, 2×2×2 k-mesh) on 4 vCPUs (Intel Xeon), summing to 20 min.", "r²SCAN+U relaxation, 3 runs (18 atoms, spin-polarised): from 5.4 min to 7.3 min (both of those: 60 k-points, 14 steps) on 16 vCPUs (Intel Xeon), summing to 19 min.", "r²SCAN+U single point with band energies, 3 runs (36 atoms, spin-polarised): from 30 s (15 k-points, bands at 9 k-points) to 3.7 min (64 k-points, bands at 49 k-points) on 16 vCPUs, summing to 6.0 min.", "r²SCAN+U+SOC single point with band energies (36 atoms, 15 k-points, bands at 9 k-points): 10 min on 16 vCPUs (Intel Xeon).", "Together these used 15 vCPU-hours."]}}